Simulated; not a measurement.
{"material": "amorphous Ti₀.₇B₀.₃O₁.₅₉N₀.₁₈ on GaN", "family": "amorphous insulators on GaN and silicon carbide", "design": {"channel": "GaN", "host": "Ti", "guest": "B", "share": 0.3, "nitrogen": 0.1}, "what": "one periodic stack of amorphous Ti₀.₇B₀.₃O₁.₅₉N₀.₁₈ and GaN(0001), with two interfaces", "formula": "Ga120Ti30B13H18N129O75", "method": "Quenched from the melt with the learned potential PET-MAD, and partly relaxed in r²SCAN with the channel's inner planes held. The barriers use this stack's line-up, HSE06 edges for the channel, and dielectric-dependent PBE0 edges for the vibrating glass. The channel is two mirrored halves, whose backs are capped with hydrogen and face each other across a gap.", "check_against_measurements": {"summary": "Barriers for holes were compared with 18 photoemission values from three groups, mostly of simple oxides on GaN. A change of insulator within one group's values was 0.63 eV off, against 1.03 eV for predicting no change, but among the metal oxides alone it was hardly better than predicting no change. Barriers for electrons failed the same check (1.6 eV off, no better than no change), and oxynitrides, the interface's own dipole and the other properties are unchecked.", "properties": {"barrier for holes": {"bar": "missed, with an error in a change of 0.63 eV, where 0.5 was allowed and predicting no change gives 1.03", "least_change_taken_as_resolved": "0.65 eV"}}, "failed": {"barrier for electrons": "an error in a change of 1.63 eV, against a bar of 0.50 and 1.60 for predicting no change"}}, "known_limit": "Against 12 measured cases on GaN and SiC, ten of this method's conduction edges were within about 0.8 eV, as often high as low. MgO's was about 3 eV too low, and that of an oxide of Al and Ti 1.5 eV too high. So a change in the barrier for electrons between insulators was no better than predicting none.", "caveats": ["By our own rule, a cell is partly crystallised if its cations' strongest Bragg peak is over half a perfect crystal's. Glassy ones have 0.15 to 0.4 of it, and some lie between.", "The hybrid's gaps of these glasses can miss those of real films by about 2 eV either way. Silica's is 9.9 eV against a measured 8.9 (Afanas'ev and Stesmans, 2000), and MgO's barriers on GaN are 2.3 eV for holes and 0.1 for electrons, against a measured 1.2 and 2.8 (Supardan and colleagues, 2019)."], "against_photoemission": "This very pair wasn't compared. In the check's TiO₂ on GaN, the insulator's conduction edge over the channel's valence edge is 0.53 eV above one group's measured value, and the barrier for holes is 0.34 eV above one group's measured value. Nitrogen moves the valence edge, and this design may miss by another amount.", "quench_ps": 14.1, "partly_crystallised": false, "strongest_bragg_peak_of_the_cations": 0.253, "barriers_ev": {"electrons": 1.204, "holes": 0.285}, "r2scan_gap_at_one_k_point_ev": 1.74, "largest_force_left_ev_angstrom": 0.038, "structure_from_learned_potential": {"lattice_angstrom": [[9.567, 5.524, 0.0], [-9.567, 5.524, 0.0], [0.0, 0.0, 46.337]], "sites_fractional": [["Ga", 0.9977, 0.5008, 0.6041], ["Ga", 0.1637, 0.8344, 0.604], ["Ga", 0.9996, 0.9974, 0.6074], ["Ga", 0.1628, 0.3359, 0.6035], ["Ga", 0.3311, 0.668, 0.602], ["Ga", 0.3289, 0.1664, 0.6055], ["Ga", 0.4906, 0.4949, 0.6051], ["Ga", 0.6573, 0.8233, 0.6058], ["Ga", 0.4971, 0.0021, 0.6035], ["Ga", 0.6582, 0.3363, 0.6082], ["Ga", 0.83, 0.6644, 0.6066], ["Ga", 0.8324, 0.1688, 0.603], ["N", 0.1643, 0.6684, 0.5908], ["N", 0.33, 0.0014, 0.5907], ["N", 0.1614, 0.1658, 0.592], ["N", 0.3306, 0.5023, 0.5902], ["N", 0.4999, 0.8365, 0.5905], ["N", 0.4944, 0.3307, 0.5913], ["N", 0.6621, 0.66, 0.5918], ["N", 0.829, 0.9948, 0.5938], ["N", 0.6637, 0.1714, 0.5926], ["N", 0.8273, 0.497, 0.5924], ["N", 0.9952, 0.8305, 0.5918], ["N", 0.9976, 0.3344, 0.59], ["Ga", 0.1661, 0.6669, 0.5488], ["Ga", 0.3328, 0.0005, 0.549], ["Ga", 0.166, 0.166, 0.5497], ["Ga", 0.3336, 0.5001, 0.5486], ["Ga", 0.5008, 0.8341, 0.5488], ["Ga", 0.4997, 0.3328, 0.5495], ["Ga", 0.6663, 0.6654, 0.5497], ["Ga", 0.8331, 0.9986, 0.5502], ["Ga", 0.6661, 0.1683, 0.5497], ["Ga", 0.8317, 0.4993, 0.55], ["Ga", 0.9989, 0.8327, 0.5496], ["Ga", 0.0003, 0.334, 0.5485], ["N", 0.0, 0.5, 0.5356], ["N", 0.1667, 0.8333, 0.5356], ["N", 0.0, 0.0, 0.5356], ["N", 0.1667, 0.3333, 0.5356], ["N", 0.3333, 0.6667, 0.5356], ["N", 0.3333, 0.1667, 0.5356], ["N", 0.5, 0.5, 0.5356], ["N", 0.6667, 0.8333, 0.5356], ["N", 0.5, 0.0, 0.5356], ["N", 0.6667, 0.3333, 0.5356], ["N", 0.8333, 0.6667, 0.5356], ["N", 0.8333, 0.1667, 0.5356], ["Ga", 0.0, 0.5, 0.4934], ["Ga", 0.1667, 0.8333, 0.4934], ["Ga", 0.0, 0.0, 0.4934], ["Ga", 0.1667, 0.3333, 0.4934], ["Ga", 0.3333, 0.6667, 0.4934], ["Ga", 0.3333, 0.1667, 0.4934], ["Ga", 0.5, 0.5, 0.4934], ["Ga", 0.6667, 0.8333, 0.4934], ["Ga", 0.5, 0.0, 0.4934], ["Ga", 0.6667, 0.3333, 0.4934], ["Ga", 0.8333, 0.6667, 0.4934], ["Ga", 0.8333, 0.1667, 0.4934], ["N", 0.1667, 0.6667, 0.4796], ["N", 0.3333, 1.0, 0.4796], ["N", 0.1667, 0.1667, 0.4796], ["N", 0.3333, 0.5, 0.4796], ["N", 0.5, 0.8333, 0.4796], ["N", 0.5, 0.3333, 0.4796], ["N", 0.6667, 0.6667, 0.4796], ["N", 0.8333, 1.0, 0.4796], ["N", 0.6667, 0.1667, 0.4796], ["N", 0.8333, 0.5, 0.4796], ["N", 0.0, 0.8333, 0.4796], ["N", 1.0, 0.3333, 0.4796], ["Ga", 0.1667, 0.6667, 0.4374], ["Ga", 0.3333, 1.0, 0.4374], ["Ga", 0.1667, 0.1667, 0.4374], ["Ga", 0.3333, 0.5, 0.4374], ["Ga", 0.5, 0.8333, 0.4374], ["Ga", 0.5, 0.3333, 0.4374], ["Ga", 0.6667, 0.6667, 0.4374], ["Ga", 0.8333, 1.0, 0.4374], ["Ga", 0.6667, 0.1667, 0.4374], ["Ga", 0.8333, 0.5, 0.4374], ["Ga", 0.0, 0.8333, 0.4374], ["Ga", 1.0, 0.3333, 0.4374], ["N", 0.0, 0.5, 0.4235], ["N", 0.1667, 0.8333, 0.4235], ["N", 0.0, 0.0, 0.4235], ["N", 0.1667, 0.3333, 0.4235], ["N", 0.3333, 0.6667, 0.4235], ["N", 0.3333, 0.1667, 0.4235], ["N", 0.5, 0.5, 0.4235], ["N", 0.6667, 0.8333, 0.4235], ["N", 0.5, 0.0, 0.4235], ["N", 0.6667, 0.3333, 0.4235], ["N", 0.8333, 0.6667, 0.4235], ["N", 0.8333, 0.1667, 0.4235], ["Ga", 0.0, 0.5, 0.3813], ["Ga", 0.1667, 0.8333, 0.3813], ["Ga", 0.0, 0.0, 0.3813], ["Ga", 0.1667, 0.3333, 0.3813], ["Ga", 0.3333, 0.6667, 0.3813], ["Ga", 0.3333, 0.1667, 0.3813], ["Ga", 0.5, 0.5, 0.3813], ["Ga", 0.6667, 0.8333, 0.3813], ["Ga", 0.5, 0.0, 0.3813], ["Ga", 0.6667, 0.3333, 0.3813], ["Ga", 0.8333, 0.6667, 0.3813], ["Ga", 0.8333, 0.1667, 0.3813], ["N", 0.1667, 0.6667, 0.3675], ["N", 0.3333, 1.0, 0.3675], ["N", 0.1667, 0.1667, 0.3675], ["N", 0.3333, 0.5, 0.3675], ["N", 0.5, 0.8333, 0.3675], ["N", 0.5, 0.3333, 0.3675], ["N", 0.6667, 0.6667, 0.3675], ["N", 0.8333, 1.0, 0.3675], ["N", 0.6667, 0.1667, 0.3675], ["N", 0.8333, 0.5, 0.3675], ["N", 0.0, 0.8333, 0.3675], ["N", 1.0, 0.3333, 0.3675], ["H", 0.3333, 1.0, 0.3455], ["H", 0.1667, 0.1667, 0.3455], ["H", 0.3333, 0.5, 0.3455], ["H", 0.5, 0.8333, 0.3455], ["H", 0.6667, 0.6667, 0.3455], ["H", 0.6667, 0.1667, 0.3455], ["H", 0.8333, 0.5, 0.3455], ["H", 0.0, 0.8333, 0.3455], ["H", 1.0, 0.3333, 0.3455], ["Ga", 0.9954, 0.4972, 0.0009], ["Ga", 0.1672, 0.8305, 0.9998], ["Ga", 0.9993, 0.0021, 0.0005], ["Ga", 0.1676, 0.3332, 0.0006], ["Ga", 0.3305, 0.6617, 0.0007], ["Ga", 0.3279, 0.1638, 0.9993], ["Ga", 0.4971, 0.4965, 0.0008], ["Ga", 0.6612, 0.8292, 0.9985], ["Ga", 0.4983, 0.0007, 0.0006], ["Ga", 0.6628, 0.3296, 0.9992], ["Ga", 0.8283, 0.6665, 0.0007], ["Ga", 0.8326, 0.1633, 0.0073], ["N", 0.1632, 0.6616, 0.0142], ["N", 0.3309, 0.9993, 0.0138], ["N", 0.1653, 0.1671, 0.0151], ["N", 0.3318, 0.4985, 0.0148], ["N", 0.4961, 0.8324, 0.0131], ["N", 0.4968, 0.3291, 0.0134], ["N", 0.6607, 0.6654, 0.0143], ["N", 0.8276, 0.9935, 0.0143], ["N", 0.6671, 0.1664, 0.0147], ["N", 0.8273, 0.498, 0.0134], ["N", 0.0002, 0.8336, 0.0128], ["N", 0.9995, 0.3314, 0.0143], ["Ga", 0.1668, 0.6664, 0.0561], ["Ga", 0.3327, 0.0002, 0.0558], ["Ga", 0.1672, 0.167, 0.0563], ["Ga", 0.3335, 0.5, 0.0564], ["Ga", 0.4998, 0.8332, 0.0556], ["Ga", 0.4992, 0.3325, 0.0557], ["Ga", 0.6655, 0.6665, 0.0561], ["Ga", 0.8325, 0.9972, 0.0568], ["Ga", 0.6653, 0.1669, 0.057], ["Ga", 0.832, 0.4997, 0.0558], ["Ga", 0.0006, 0.8335, 0.0556], ["Ga", 0.0019, 0.3346, 0.0569], ["N", 0.0, 0.5, 0.0699], ["N", 0.1667, 0.8333, 0.0699], ["N", 0.0, 0.0, 0.0699], ["N", 0.1667, 0.3333, 0.0699], ["N", 0.3333, 0.6667, 0.0699], ["N", 0.3333, 0.1667, 0.0699], ["N", 0.5, 0.5, 0.0699], ["N", 0.6667, 0.8333, 0.0699], ["N", 0.5, 0.0, 0.0699], ["N", 0.6667, 0.3333, 0.0699], ["N", 0.8333, 0.6667, 0.0699], ["N", 0.8333, 0.1667, 0.0699], ["Ga", 0.0, 0.5, 0.1121], ["Ga", 0.1667, 0.8333, 0.1121], ["Ga", 0.0, 0.0, 0.1121], ["Ga", 0.1667, 0.3333, 0.1121], ["Ga", 0.3333, 0.6667, 0.1121], ["Ga", 0.3333, 0.1667, 0.1121], ["Ga", 0.5, 0.5, 0.1121], ["Ga", 0.6667, 0.8333, 0.1121], ["Ga", 0.5, 0.0, 0.1121], ["Ga", 0.6667, 0.3333, 0.1121], ["Ga", 0.8333, 0.6667, 0.1121], ["Ga", 0.8333, 0.1667, 0.1121], ["N", 0.1667, 0.6667, 0.1259], ["N", 0.3333, 1.0, 0.1259], ["N", 0.1667, 0.1667, 0.1259], ["N", 0.3333, 0.5, 0.1259], ["N", 0.5, 0.8333, 0.1259], ["N", 0.5, 0.3333, 0.1259], ["N", 0.6667, 0.6667, 0.1259], ["N", 0.8333, 1.0, 0.1259], ["N", 0.6667, 0.1667, 0.1259], ["N", 0.8333, 0.5, 0.1259], ["N", 0.0, 0.8333, 0.1259], ["N", 1.0, 0.3333, 0.1259], ["Ga", 0.1667, 0.6667, 0.1681], ["Ga", 0.3333, 1.0, 0.1681], ["Ga", 0.1667, 0.1667, 0.1681], ["Ga", 0.3333, 0.5, 0.1681], ["Ga", 0.5, 0.8333, 0.1681], ["Ga", 0.5, 0.3333, 0.1681], ["Ga", 0.6667, 0.6667, 0.1681], ["Ga", 0.8333, 1.0, 0.1681], ["Ga", 0.6667, 0.1667, 0.1681], ["Ga", 0.8333, 0.5, 0.1681], ["Ga", 0.0, 0.8333, 0.1681], ["Ga", 1.0, 0.3333, 0.1681], ["N", 0.0, 0.5, 0.182], ["N", 0.1667, 0.8333, 0.182], ["N", 0.0, 0.0, 0.182], ["N", 0.1667, 0.3333, 0.182], ["N", 0.3333, 0.6667, 0.182], ["N", 0.3333, 0.1667, 0.182], ["N", 0.5, 0.5, 0.182], ["N", 0.6667, 0.8333, 0.182], ["N", 0.5, 0.0, 0.182], ["N", 0.6667, 0.3333, 0.182], ["N", 0.8333, 0.6667, 0.182], ["N", 0.8333, 0.1667, 0.182], ["Ga", 0.0, 0.5, 0.2242], ["Ga", 0.1667, 0.8333, 0.2242], ["Ga", 0.0, 0.0, 0.2242], ["Ga", 0.1667, 0.3333, 0.2242], ["Ga", 0.3333, 0.6667, 0.2242], ["Ga", 0.3333, 0.1667, 0.2242], ["Ga", 0.5, 0.5, 0.2242], ["Ga", 0.6667, 0.8333, 0.2242], ["Ga", 0.5, 0.0, 0.2242], ["Ga", 0.6667, 0.3333, 0.2242], ["Ga", 0.8333, 0.6667, 0.2242], ["Ga", 0.8333, 0.1667, 0.2242], ["N", 0.1667, 0.6667, 0.238], ["N", 0.3333, 1.0, 0.238], ["N", 0.1667, 0.1667, 0.238], ["N", 0.3333, 0.5, 0.238], ["N", 0.5, 0.8333, 0.238], ["N", 0.5, 0.3333, 0.238], ["N", 0.6667, 0.6667, 0.238], ["N", 0.8333, 1.0, 0.238], ["N", 0.6667, 0.1667, 0.238], ["N", 0.8333, 0.5, 0.238], ["N", 0.0, 0.8333, 0.238], ["N", 1.0, 0.3333, 0.238], ["H", 0.3333, 1.0, 0.26], ["H", 0.1667, 0.1667, 0.26], ["H", 0.3333, 0.5, 0.26], ["H", 0.5, 0.8333, 0.26], ["H", 0.6667, 0.6667, 0.26], ["H", 0.6667, 0.1667, 0.26], ["H", 0.8333, 0.5, 0.26], ["H", 0.0, 0.8333, 0.26], ["H", 1.0, 0.3333, 0.26], ["O", 0.0308, 0.9774, 0.6462], ["O", 0.6673, 0.5722, 0.7608], ["N", 0.6923, 0.2193, 0.8085], ["O", 0.7949, 0.8517, 0.8653], ["O", 0.8052, 0.9862, 0.6599], ["O", 0.9256, 0.1823, 0.8564], ["Ti", 0.9675, 0.5217, 0.9272], ["Ti", 0.2512, 0.9701, 0.8526], ["O", 0.5366, 0.7106, 0.7907], ["O", 0.8493, 0.2096, 0.6422], ["O", 0.6756, 0.9766, 0.8332], ["O", 0.841, 0.3771, 0.9048], ["B", 0.6574, 0.324, 0.7999], ["Ti", 0.181, 0.2101, 0.8792], ["O", 0.5675, 0.0384, 0.709], ["O", 0.3839, 0.8717, 0.9116], ["O", 0.3096, 0.084, 0.8169], ["Ti", 0.8807, 0.3268, 0.78], ["N", 0.0961, 0.9491, 0.7893], ["O", 0.0711, 0.3963, 0.697], ["O", 0.2867, 0.5799, 0.7285], ["O", 0.0057, 0.5101, 0.6432], ["O", 0.3483, 0.6905, 0.6428], ["Ti", 0.5319, 0.0045, 0.893], ["O", 0.5567, 0.2524, 0.7062], ["O", 0.9149, 0.7077, 0.87], ["O", 0.3219, 0.1527, 0.6457], ["O", 0.2872, 0.1498, 0.9602], ["O", 0.331, 0.6418, 0.96], ["O", 0.7452, 0.628, 0.8161], ["Ti", 0.383, 0.6491, 0.7639], ["Ti", 0.8507, 0.9871, 0.8406], ["Ti", 0.3596, 0.4974, 0.9377], ["Ti", 0.7225, 0.2377, 0.7118], ["O", 0.4133, 0.425, 0.642], ["B", 0.8197, 0.1115, 0.6639], ["O", 0.5477, 0.6988, 0.7325], ["O", 0.4508, 0.4736, 0.8305], ["B", 0.0998, 0.6157, 0.7773], ["O", 0.4787, 0.7902, 0.6822], ["O", 0.2652, 0.3352, 0.9101], ["Ti", 0.2098, 0.4063, 0.7173], ["O", 0.7851, 0.2309, 0.7473], ["B", 0.5632, 0.1605, 0.949], ["O", 0.9298, 0.6632, 0.9268], ["O", 0.9651, 0.464, 0.9625], ["Ti", 0.8749, 0.8847, 0.6828], ["O", 0.5106, 0.035, 0.9618], ["B", 0.4809, 0.7348, 0.6556], ["O", 0.0718, 0.0761, 0.9073], ["N", 0.7685, 0.9053, 0.715], ["Ti", 0.657, 0.809, 0.9227], ["Ti", 0.2701, 0.7445, 0.9372], ["O", 0.6549, 0.951, 0.902], ["Ti", 0.8187, 0.2801, 0.8414], ["N", 0.9764, 0.3115, 0.8133], ["Ti", 0.8268, 0.6241, 0.7828], ["Ti", 0.4572, 0.3116, 0.675], ["O", 0.8067, 0.7014, 0.7011], ["Ti", 0.3439, 0.8517, 0.6622], ["O", 0.8906, 0.9694, 0.8021], ["O", 0.4568, 0.9531, 0.7956], ["O", 0.6537, 0.8481, 0.9592], ["O", 0.5454, 0.3363, 0.8058], ["B", 0.0351, 0.2726, 0.8367], ["O", 0.1877, 0.805, 0.9613], ["O", 0.0444, 0.9574, 0.698], ["Ti", 0.9445, 0.3804, 0.6706], ["B", 0.9526, 0.9182, 0.7847], ["O", 0.1521, 0.8276, 0.8271], ["B", 0.8543, 0.7187, 0.9374], ["O", 0.1636, 0.2823, 0.7478], ["O", 0.8711, 0.8113, 0.7652], ["O", 0.772, 0.4268, 0.784], ["O", 0.4819, 0.9879, 0.6437], ["O", 0.0188, 0.485, 0.7648], ["Ti", 0.7745, 0.5698, 0.8537], ["O", 0.3932, 0.0288, 0.7537], ["O", 0.2386, 0.6636, 0.7809], ["Ti", 0.5585, 0.0366, 0.8273], ["O", 0.0445, 0.023, 0.8543], ["Ti", 0.7279, 0.7321, 0.7339], ["O", 0.1659, 0.3053, 0.846], ["O", 0.3228, 0.1902, 0.8643], ["O", 0.5878, 0.7384, 0.642], ["O", 0.8235, 0.1749, 0.6897], ["O", 0.4135, 0.9588, 0.8573], ["Ti", 0.1549, 0.1727, 0.9435], ["B", 0.2532, 0.3226, 0.7712], ["Ti", 0.1829, 0.0033, 0.6696], ["O", 0.7953, 0.6901, 0.9634], ["O", 0.1668, 0.3566, 0.643], ["N", 0.3645, 0.4679, 0.7734], ["O", 0.1853, 0.3451, 0.9606], ["B", 0.2881, 0.389, 0.6559], ["O", 0.2881, 0.9145, 0.6934], ["B", 0.0985, 0.8239, 0.8005], ["O", 0.1473, 0.6003, 0.9149], ["Ti", 0.414, 0.0717, 0.7157], ["O", 0.1918, 0.8515, 0.6442], ["O", 0.3117, 0.149, 0.6976], ["Ti", 0.3702, 0.2894, 0.8262], ["Ti", 0.9768, 0.8904, 0.8846], ["O", 0.4952, 0.6459, 0.9158], ["O", 0.4728, 0.8619, 0.7508], ["O", 0.4727, 0.4822, 0.9611], ["Ti", 0.5335, 0.5523, 0.7949], ["O", 0.153, 0.9051, 0.8851], ["N", 0.0286, 0.6922, 0.7847], ["Ti", 0.7475, 0.5269, 0.6744], ["O", 0.5764, 0.4814, 0.6893], ["O", 0.8444, 0.4543, 0.8453], ["B", 0.44, 0.9474, 0.7667], ["O", 0.5512, 0.1569, 0.9181], ["Ti", 0.6663, 0.3092, 0.8923], ["B", 0.2102, 0.083, 0.7977], ["O", 0.6411, 0.4521, 0.8793], ["N", 0.6496, 0.1765, 0.8656], ["O", 0.8243, 0.6628, 0.6464], ["N", 0.2453, 0.2256, 0.793], ["O", 0.3015, 0.3713, 0.6851], ["O", 0.8327, 0.8065, 0.9187], ["N", 0.8239, 0.4197, 0.6919], ["Ti", 0.5863, 0.873, 0.7166], ["O", 0.6252, 0.363, 0.6477], ["O", 0.0009, 0.0554, 0.9632], ["O", 0.6338, 0.2906, 0.9603]]}, "structure_after_r2scan": {"lattice_angstrom": [[9.567, 5.524, 0.0], [-9.567, 5.524, 0.0], [0.0, 0.0, 46.337]], "sites_fractional": [["Ga", 0.0017, 0.5021, 0.6043], ["Ga", 0.1683, 0.8347, 0.6047], ["Ga", 0.0056, 0.9994, 0.6074], ["Ga", 0.167, 0.3367, 0.6041], ["Ga", 0.3357, 0.6679, 0.6023], ["Ga", 0.3344, 0.1676, 0.6056], ["Ga", 0.4951, 0.4953, 0.6052], ["Ga", 0.6628, 0.8251, 0.6056], ["Ga", 0.5011, 0.0021, 0.604], ["Ga", 0.6638, 0.3382, 0.6078], ["Ga", 0.8349, 0.6683, 0.6077], ["Ga", 0.8362, 0.1692, 0.6038], ["N", 0.1692, 0.6693, 0.591], ["N", 0.3341, 0.0016, 0.591], ["N", 0.1668, 0.1679, 0.5921], ["N", 0.3342, 0.502, 0.5902], ["N", 0.5038, 0.8368, 0.5905], ["N", 0.4991, 0.3319, 0.5911], ["N", 0.6663, 0.6605, 0.5918], ["N", 0.8339, 0.9963, 0.5935], ["N", 0.6679, 0.1718, 0.5927], ["N", 0.8323, 0.501, 0.5927], ["N", 0.0003, 0.8316, 0.5919], ["N", 0.0016, 0.3353, 0.5903], ["Ga", 0.1667, 0.6672, 0.5491], ["Ga", 0.3332, 0.0004, 0.5493], ["Ga", 0.1667, 0.1664, 0.5499], ["Ga", 0.3338, 0.5, 0.5487], ["Ga", 0.5011, 0.8342, 0.5489], ["Ga", 0.5001, 0.333, 0.5496], ["Ga", 0.6669, 0.6652, 0.5499], ["Ga", 0.8337, 0.9989, 0.5503], ["Ga", 0.6666, 0.1684, 0.5499], ["Ga", 0.8323, 0.5003, 0.5503], ["Ga", 0.9994, 0.8326, 0.5499], ["Ga", 0.0008, 0.3341, 0.5489], ["N", 0.0, 0.5, 0.5356], ["N", 0.1667, 0.8333, 0.5356], ["N", 0.0, 0.0, 0.5356], ["N", 0.1667, 0.3333, 0.5356], ["N", 0.3333, 0.6667, 0.5356], ["N", 0.3333, 0.1667, 0.5356], ["N", 0.5, 0.5, 0.5356], ["N", 0.6667, 0.8333, 0.5356], ["N", 0.5, 0.0, 0.5356], ["N", 0.6667, 0.3333, 0.5356], ["N", 0.8333, 0.6667, 0.5356], ["N", 0.8333, 0.1667, 0.5356], ["Ga", 0.0, 0.5, 0.4934], ["Ga", 0.1667, 0.8333, 0.4934], ["Ga", 0.0, 0.0, 0.4934], ["Ga", 0.1667, 0.3333, 0.4934], ["Ga", 0.3333, 0.6667, 0.4934], ["Ga", 0.3333, 0.1667, 0.4934], ["Ga", 0.5, 0.5, 0.4934], ["Ga", 0.6667, 0.8333, 0.4934], ["Ga", 0.5, 0.0, 0.4934], ["Ga", 0.6667, 0.3333, 0.4934], ["Ga", 0.8333, 0.6667, 0.4934], ["Ga", 0.8333, 0.1667, 0.4934], ["N", 0.1667, 0.6667, 0.4796], ["N", 0.3333, 1.0, 0.4796], ["N", 0.1667, 0.1667, 0.4796], ["N", 0.3333, 0.5, 0.4796], ["N", 0.5, 0.8333, 0.4796], ["N", 0.5, 0.3333, 0.4796], ["N", 0.6667, 0.6667, 0.4796], ["N", 0.8333, 1.0, 0.4796], ["N", 0.6667, 0.1667, 0.4796], ["N", 0.8333, 0.5, 0.4796], ["N", 0.0, 0.8333, 0.4796], ["N", 1.0, 0.3333, 0.4796], ["Ga", 0.1667, 0.6667, 0.4374], ["Ga", 0.3333, 1.0, 0.4374], ["Ga", 0.1667, 0.1667, 0.4374], ["Ga", 0.3333, 0.5, 0.4374], ["Ga", 0.5, 0.8333, 0.4374], ["Ga", 0.5, 0.3333, 0.4374], ["Ga", 0.6667, 0.6667, 0.4374], ["Ga", 0.8333, 1.0, 0.4374], ["Ga", 0.6667, 0.1667, 0.4374], ["Ga", 0.8333, 0.5, 0.4374], ["Ga", 0.0, 0.8333, 0.4374], ["Ga", 1.0, 0.3333, 0.4374], ["N", 0.0, 0.5, 0.4235], ["N", 0.1667, 0.8333, 0.4235], ["N", 0.0, 0.0, 0.4235], ["N", 0.1667, 0.3333, 0.4235], ["N", 0.3333, 0.6667, 0.4235], ["N", 0.3333, 0.1667, 0.4235], ["N", 0.5, 0.5, 0.4235], ["N", 0.6667, 0.8333, 0.4235], ["N", 0.5, 0.0, 0.4235], ["N", 0.6667, 0.3333, 0.4235], ["N", 0.8333, 0.6667, 0.4235], ["N", 0.8333, 0.1667, 0.4235], ["Ga", 0.0, 0.5, 0.3813], ["Ga", 0.1667, 0.8333, 0.3813], ["Ga", 0.0, 0.0, 0.3813], ["Ga", 0.1667, 0.3333, 0.3813], ["Ga", 0.3333, 0.6667, 0.3813], ["Ga", 0.3333, 0.1667, 0.3813], ["Ga", 0.5, 0.5, 0.3813], ["Ga", 0.6667, 0.8333, 0.3813], ["Ga", 0.5, 0.0, 0.3813], ["Ga", 0.6667, 0.3333, 0.3813], ["Ga", 0.8333, 0.6667, 0.3813], ["Ga", 0.8333, 0.1667, 0.3813], ["N", 0.1667, 0.6667, 0.3675], ["N", 0.3333, 1.0, 0.3675], ["N", 0.1667, 0.1667, 0.3675], ["N", 0.3333, 0.5, 0.3675], ["N", 0.5, 0.8333, 0.3675], ["N", 0.5, 0.3333, 0.3675], ["N", 0.6667, 0.6667, 0.3675], ["N", 0.8333, 1.0, 0.3675], ["N", 0.6667, 0.1667, 0.3675], ["N", 0.8333, 0.5, 0.3675], ["N", 0.0, 0.8333, 0.3675], ["N", 1.0, 0.3333, 0.3675], ["H", 0.3333, 1.0, 0.3455], ["H", 0.1667, 0.1667, 0.3455], ["H", 0.3333, 0.5, 0.3455], ["H", 0.5, 0.8333, 0.3455], ["H", 0.6667, 0.6667, 0.3455], ["H", 0.6667, 0.1667, 0.3455], ["H", 0.8333, 0.5, 0.3455], ["H", 0.0, 0.8333, 0.3455], ["H", 1.0, 0.3333, 0.3455], ["Ga", 0.9985, 0.4995, 0.0013], ["Ga", 0.1705, 0.8321, 0.9993], ["Ga", 0.0019, 0.0048, 0.9996], ["Ga", 0.1699, 0.3353, 1.0], ["Ga", 0.3333, 0.6638, 0.0007], ["Ga", 0.3298, 0.1657, 0.9988], ["Ga", 0.4991, 0.4978, 0.0004], ["Ga", 0.6637, 0.8322, 0.9986], ["Ga", 0.5009, 0.0036, 0.0004], ["Ga", 0.6653, 0.3316, 0.9993], ["Ga", 0.8308, 0.6691, 0.9994], ["Ga", 0.8348, 0.1652, 0.0068], ["N", 0.1666, 0.6643, 0.0144], ["N", 0.3331, 0.0014, 0.0137], ["N", 0.1675, 0.1691, 0.0148], ["N", 0.3343, 0.5001, 0.0148], ["N", 0.4988, 0.8351, 0.0133], ["N", 0.4989, 0.3306, 0.0134], ["N", 0.6637, 0.6673, 0.0138], ["N", 0.8309, 0.9961, 0.0142], ["N", 0.6697, 0.1684, 0.0149], ["N", 0.83, 0.5009, 0.0131], ["N", 0.0028, 0.8356, 0.0122], ["N", 0.0018, 0.3327, 0.0144], ["Ga", 0.1673, 0.667, 0.0561], ["Ga", 0.3328, 0.0005, 0.0556], ["Ga", 0.1674, 0.1673, 0.056], ["Ga", 0.3337, 0.5001, 0.0562], ["Ga", 0.5, 0.8336, 0.0555], ["Ga", 0.4991, 0.3326, 0.0555], ["Ga", 0.6659, 0.6666, 0.0557], ["Ga", 0.8329, 0.9976, 0.0566], ["Ga", 0.6657, 0.167, 0.0569], ["Ga", 0.8322, 0.5002, 0.0555], ["Ga", 0.0009, 0.8338, 0.0551], ["Ga", 0.0022, 0.3345, 0.0568], ["N", 0.0, 0.5, 0.0699], ["N", 0.1667, 0.8333, 0.0699], ["N", 0.0, 0.0, 0.0699], ["N", 0.1667, 0.3333, 0.0699], ["N", 0.3333, 0.6667, 0.0699], ["N", 0.3333, 0.1667, 0.0699], ["N", 0.5, 0.5, 0.0699], ["N", 0.6667, 0.8333, 0.0699], ["N", 0.5, 0.0, 0.0699], ["N", 0.6667, 0.3333, 0.0699], ["N", 0.8333, 0.6667, 0.0699], ["N", 0.8333, 0.1667, 0.0699], ["Ga", 0.0, 0.5, 0.1121], ["Ga", 0.1667, 0.8333, 0.1121], ["Ga", 0.0, 0.0, 0.1121], ["Ga", 0.1667, 0.3333, 0.1121], ["Ga", 0.3333, 0.6667, 0.1121], ["Ga", 0.3333, 0.1667, 0.1121], ["Ga", 0.5, 0.5, 0.1121], ["Ga", 0.6667, 0.8333, 0.1121], ["Ga", 0.5, 0.0, 0.1121], ["Ga", 0.6667, 0.3333, 0.1121], ["Ga", 0.8333, 0.6667, 0.1121], ["Ga", 0.8333, 0.1667, 0.1121], ["N", 0.1667, 0.6667, 0.1259], ["N", 0.3333, 1.0, 0.1259], ["N", 0.1667, 0.1667, 0.1259], ["N", 0.3333, 0.5, 0.1259], ["N", 0.5, 0.8333, 0.1259], ["N", 0.5, 0.3333, 0.1259], ["N", 0.6667, 0.6667, 0.1259], ["N", 0.8333, 1.0, 0.1259], ["N", 0.6667, 0.1667, 0.1259], ["N", 0.8333, 0.5, 0.1259], ["N", 0.0, 0.8333, 0.1259], ["N", 1.0, 0.3333, 0.1259], ["Ga", 0.1667, 0.6667, 0.1681], ["Ga", 0.3333, 1.0, 0.1681], ["Ga", 0.1667, 0.1667, 0.1681], ["Ga", 0.3333, 0.5, 0.1681], ["Ga", 0.5, 0.8333, 0.1681], ["Ga", 0.5, 0.3333, 0.1681], ["Ga", 0.6667, 0.6667, 0.1681], ["Ga", 0.8333, 1.0, 0.1681], ["Ga", 0.6667, 0.1667, 0.1681], ["Ga", 0.8333, 0.5, 0.1681], ["Ga", 0.0, 0.8333, 0.1681], ["Ga", 1.0, 0.3333, 0.1681], ["N", 0.0, 0.5, 0.182], ["N", 0.1667, 0.8333, 0.182], ["N", 0.0, 0.0, 0.182], ["N", 0.1667, 0.3333, 0.182], ["N", 0.3333, 0.6667, 0.182], ["N", 0.3333, 0.1667, 0.182], ["N", 0.5, 0.5, 0.182], ["N", 0.6667, 0.8333, 0.182], ["N", 0.5, 0.0, 0.182], ["N", 0.6667, 0.3333, 0.182], ["N", 0.8333, 0.6667, 0.182], ["N", 0.8333, 0.1667, 0.182], ["Ga", 0.0, 0.5, 0.2242], ["Ga", 0.1667, 0.8333, 0.2242], ["Ga", 0.0, 0.0, 0.2242], ["Ga", 0.1667, 0.3333, 0.2242], ["Ga", 0.3333, 0.6667, 0.2242], ["Ga", 0.3333, 0.1667, 0.2242], ["Ga", 0.5, 0.5, 0.2242], ["Ga", 0.6667, 0.8333, 0.2242], ["Ga", 0.5, 0.0, 0.2242], ["Ga", 0.6667, 0.3333, 0.2242], ["Ga", 0.8333, 0.6667, 0.2242], ["Ga", 0.8333, 0.1667, 0.2242], ["N", 0.1667, 0.6667, 0.238], ["N", 0.3333, 1.0, 0.238], ["N", 0.1667, 0.1667, 0.238], ["N", 0.3333, 0.5, 0.238], ["N", 0.5, 0.8333, 0.238], ["N", 0.5, 0.3333, 0.238], ["N", 0.6667, 0.6667, 0.238], ["N", 0.8333, 1.0, 0.238], ["N", 0.6667, 0.1667, 0.238], ["N", 0.8333, 0.5, 0.238], ["N", 0.0, 0.8333, 0.238], ["N", 1.0, 0.3333, 0.238], ["H", 0.3333, 1.0, 0.26], ["H", 0.1667, 0.1667, 0.26], ["H", 0.3333, 0.5, 0.26], ["H", 0.5, 0.8333, 0.26], ["H", 0.6667, 0.6667, 0.26], ["H", 0.6667, 0.1667, 0.26], ["H", 0.8333, 0.5, 0.26], ["H", 0.0, 0.8333, 0.26], ["H", 1.0, 0.3333, 0.26], ["O", 0.0521, 0.9793, 0.6451], ["O", 0.7059, 0.5835, 0.7607], ["N", 0.7243, 0.2379, 0.8087], ["O", 0.8365, 0.8785, 0.8615], ["O", 0.8378, 0.9926, 0.6581], ["O", 0.9901, 0.2129, 0.8585], ["Ti", 0.9919, 0.5308, 0.9276], ["Ti", 0.2834, 0.9792, 0.8523], ["O", 0.5754, 0.7176, 0.792], ["O", 0.8599, 0.2101, 0.6427], ["O", 0.7422, 0.032, 0.8321], ["O", 0.8736, 0.3788, 0.9067], ["B", 0.6884, 0.3399, 0.7986], ["Ti", 0.2024, 0.2243, 0.8779], ["O", 0.5931, 0.0352, 0.7077], ["O", 0.4066, 0.8851, 0.9115], ["O", 0.3451, 0.1016, 0.8185], ["Ti", 0.9073, 0.3305, 0.7793], ["N", 0.137, 0.9566, 0.789], ["O", 0.101, 0.4302, 0.6975], ["O", 0.3251, 0.587, 0.73], ["O", 0.0132, 0.5153, 0.6431], ["O", 0.3588, 0.6848, 0.6428], ["Ti", 0.5581, 0.012, 0.8927], ["O", 0.5764, 0.2449, 0.7037], ["O", 0.9434, 0.7193, 0.8697], ["O", 0.3402, 0.1562, 0.6454], ["O", 0.2928, 0.156, 0.9598], ["O", 0.3453, 0.6509, 0.9606], ["O", 0.793, 0.6386, 0.8156], ["Ti", 0.4228, 0.6573, 0.7661], ["Ti", 0.9052, 0.0159, 0.837], ["Ti", 0.3681, 0.5037, 0.9374], ["Ti", 0.745, 0.2304, 0.7108], ["O", 0.4251, 0.4302, 0.6425], ["B", 0.8486, 0.1151, 0.664], ["O", 0.5815, 0.7019, 0.7342], ["O", 0.5035, 0.489, 0.8325], ["B", 0.1363, 0.6197, 0.7779], ["O", 0.4876, 0.7803, 0.6827], ["O", 0.2751, 0.3464, 0.9099], ["Ti", 0.2332, 0.4182, 0.7173], ["O", 0.8104, 0.2345, 0.7466], ["B", 0.5769, 0.165, 0.9487], ["O", 0.9406, 0.6625, 0.9268], ["O", 0.9846, 0.4725, 0.963], ["Ti", 0.8924, 0.8648, 0.6769], ["O", 0.517, 0.0389, 0.9618], ["B", 0.4921, 0.7313, 0.6557], ["O", 0.0905, 0.085, 0.9057], ["N", 0.7882, 0.8971, 0.7105], ["Ti", 0.6724, 0.8119, 0.9236], ["Ti", 0.292, 0.7586, 0.9372], ["O", 0.6757, 0.9501, 0.9012], ["Ti", 0.8553, 0.2813, 0.8421], ["N", 0.0015, 0.3026, 0.812], ["Ti", 0.8691, 0.6353, 0.7814], ["Ti", 0.4694, 0.3075, 0.6752], ["O", 0.8298, 0.6889, 0.7013], ["Ti", 0.3559, 0.8456, 0.6627], ["O", 0.9354, 0.985, 0.799], ["O", 0.4957, 0.9623, 0.7959], ["O", 0.6648, 0.8576, 0.9596], ["O", 0.5768, 0.3535, 0.8028], ["B", 0.0811, 0.2903, 0.8347], ["O", 0.2007, 0.8109, 0.9611], ["O", 0.0563, 0.9315, 0.6956], ["Ti", 0.9689, 0.3862, 0.6706], ["B", 0.9966, 0.9292, 0.7826], ["O", 0.1926, 0.8379, 0.8267], ["B", 0.8651, 0.7207, 0.9359], ["O", 0.1975, 0.2982, 0.7477], ["O", 0.915, 0.8225, 0.7631], ["O", 0.8088, 0.4395, 0.783], ["O", 0.4922, 0.9833, 0.644], ["O", 0.0532, 0.488, 0.7656], ["Ti", 0.8166, 0.5729, 0.8524], ["O", 0.4341, 0.0381, 0.7537], ["O", 0.274, 0.6642, 0.7826], ["Ti", 0.5975, 0.0571, 0.8267], ["O", 0.0857, 0.0408, 0.8521], ["Ti", 0.7653, 0.7401, 0.7332], ["O", 0.2172, 0.3262, 0.8411], ["O", 0.3505, 0.212, 0.8654], ["O", 0.6036, 0.7453, 0.6421], ["O", 0.8633, 0.1802, 0.6904], ["O", 0.4499, 0.9727, 0.8568], ["Ti", 0.1612, 0.1786, 0.9426], ["B", 0.2879, 0.3313, 0.7709], ["Ti", 0.2015, 0.0002, 0.6696], ["O", 0.803, 0.6954, 0.9619], ["O", 0.1757, 0.3554, 0.6438], ["N", 0.4023, 0.4735, 0.7753], ["O", 0.1911, 0.3501, 0.9603], ["B", 0.299, 0.3879, 0.6563], ["O", 0.3077, 0.9106, 0.694], ["B", 0.1403, 0.8325, 0.7997], ["O", 0.1729, 0.6114, 0.9155], ["Ti", 0.439, 0.0692, 0.7152], ["O", 0.2044, 0.848, 0.6446], ["O", 0.3285, 0.1436, 0.6975], ["Ti", 0.3904, 0.3061, 0.8264], ["Ti", 0.0014, 0.903, 0.8826], ["O", 0.5074, 0.6529, 0.9165], ["O", 0.509, 0.8675, 0.7514], ["O", 0.4783, 0.483, 0.961], ["Ti", 0.5746, 0.5578, 0.7955], ["O", 0.1797, 0.9187, 0.8842], ["N", 0.0702, 0.7009, 0.7843], ["Ti", 0.7628, 0.5243, 0.6748], ["O", 0.5934, 0.475, 0.6903], ["O", 0.8928, 0.4593, 0.8468], ["B", 0.4797, 0.9558, 0.7669], ["O", 0.5775, 0.164, 0.918], ["Ti", 0.7012, 0.3183, 0.893], ["B", 0.2476, 0.092, 0.7977], ["O", 0.6831, 0.4624, 0.8786], ["N", 0.6851, 0.1872, 0.8667], ["O", 0.8378, 0.6852, 0.6479], ["N", 0.2771, 0.2299, 0.7914], ["O", 0.3132, 0.3663, 0.6852], ["O", 0.8466, 0.8088, 0.9168], ["N", 0.8374, 0.413, 0.6909], ["Ti", 0.609, 0.8646, 0.7157], ["O", 0.6403, 0.3713, 0.6469], ["O", 0.007, 0.0606, 0.9624], ["O", 0.6449, 0.2946, 0.9605]]}, "definitions": "The barrier for holes is the channel's valence edge less the insulator's, and that for electrons is the insulator's conduction edge less the channel's. By our own rule, the glass's valence edge passes over one filled level for every 20 anions, which in oxides usually puts it 0.2 to 0.7 eV under the highest, and with nitrogen can put it further. Its conduction edge passes over up to as many empty levels that are spread over fewer than ten atoms.", "run_times": ["r²SCAN and HSE06 on the channel's crystal (4 atoms): 11 s on 16 vCPUs (Intel Xeon).", "melt, quench and vibrations of the glass with PET-MAD, 6 runs (111 atoms): 938 to 2,331 s each on 4 vCPUs (AMD EPYC, Intel Xeon).", "r²SCAN relaxation of the glass in the DFT code, 6 runs (111 atoms): 244 to 857 s each on 16 vCPUs (AMD EPYC, Intel Xeon).", "levels of the glass in the DFT code, once with HSE06 and twice with dielectric-dependent PBE0, 6 runs (111 atoms): 307 to 549 s each on 16 vCPUs (AMD EPYC, Intel Xeon).", "melt and quench of the insulator on the channel with PET-MAD, 10 runs (295 atoms): 966 to 1,908 s each on 16 vCPUs (AMD EPYC, Intel Xeon).", "r²SCAN relaxation of the stack in the DFT code, 10 runs (385 atoms): 382 to 1,421 s each on 16 vCPUs (AMD EPYC, Intel Xeon)."]}